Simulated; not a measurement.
{"material": "amorphous Hf₅₇Ta₂₉Zr₁₄ oxide", "nominal_atomic_percent": {"Hf": 18.12, "O": 68.2, "Ta": 9.22, "Zr": 4.45}, "how_its_cells_were_made": "The learned potential PET-MAD-S 1.6 cooled 6 melts of about 100 atoms (starting temperature 4300 to 4500 K) at 95 to 98 K/ps, with its pressure corrected to DFT's, to 45% of their starting temperature, and then to 300 K in a few ps. VASP, in r²SCAN+rVV10 without spin, then relaxed each glass's atoms and volume at 0 K. Springs kept the hot anions from pairing. So fast a quench leaves more disorder than a real glass has, and the composition may really crystallise or unmix.", "cell": "Number 3 of 6. One cell's values scatter about the glass's.", "atoms_in_the_cell": {"Hf": 18, "O": 69, "Ta": 10, "Zr": 4}, "structure": {"method": "A learned potential's quench, last relaxed in r²SCAN+rVV10 by our DFT code.", "cubic_cell_side_angstrom": 10.82, "positions_angstrom": {"Hf": [[9.24, 2.03, 6.58], [5.82, 9.84, 3.33], [6.82, 2.76, 4.55], [2.57, 2.93, 0.96], [9.98, 2.73, 3.32], [1.31, 8.16, 3.19], [4.04, 1.52, 3.99], [0.37, 0.44, 1.04], [9.43, 10.03, 8.74], [7.96, 0.91, 1.12], [10.55, 2.78, 9.53], [0.67, 0.25, 4.91], [8.41, 5.43, 6.25], [7.07, 8.56, 0.51], [9.13, 6.75, 2.65], [3.51, 3.95, 8.97], [1.68, 3.04, 6.2], [3.8, 7.86, 8.53]], "O": [[3.94, 10.56, 2.9], [0.17, 6.55, 9.56], [10.74, 0.7, 3.01], [2.81, 2.13, 7.74], [5.61, 7.94, 4.08], [9.7, 10.13, 0.05], [8.29, 8.37, 9.39], [5.82, 7.7, 9.77], [8.73, 3.49, 4.96], [3.94, 2.16, 10.07], [7.25, 1.45, 6.14], [1.61, 9.43, 4.6], [7.03, 2.29, 9.4], [7.09, 9.83, 4.98], [8.23, 2.01, 2.86], [9.73, 1.86, 0.57], [1.09, 9.37, 1.37], [8.25, 3.68, 7.37], [0.89, 3.06, 2.14], [2.13, 7.37, 7.44], [4.36, 10.5, 10.42], [4.06, 2.85, 2.37], [0.31, 6.81, 1.82], [2.33, 0.9, 1.16], [9.85, 8.3, 3.75], [0.93, 0.89, 9.79], [4.97, 6.58, 7.23], [8.97, 7.73, 0.86], [1.27, 6.5, 4.22], [2.32, 5.11, 1.58], [10.01, 4.81, 2.96], [7.77, 9.79, 7.46], [10.78, 2.27, 5.16], [1.58, 3.52, 10.04], [7.47, 5.92, 8.2], [0.39, 9.02, 9.13], [8.05, 6.21, 4.27], [7.79, 7.46, 6.38], [7.53, 10.03, 2.1], [9.14, 4.1, 9.79], [5.34, 0.81, 8.04], [0.89, 0.35, 7.01], [6.74, 4.59, 0.07], [3.05, 8.16, 10.47], [6.51, 4.85, 5.55], [7.0, 10.6, 10.44], [9.4, 1.21, 8.47], [4.71, 10.77, 5.37], [6.0, 1.17, 3.58], [6.21, 2.0, 0.91], [1.76, 4.03, 4.45], [5.05, 5.76, 1.99], [4.36, 5.7, 4.56], [7.15, 7.04, 2.12], [5.35, 4.07, 8.16], [2.93, 4.51, 6.98], [5.45, 8.97, 7.48], [2.99, 7.8, 2.19], [4.11, 4.29, 0.21], [10.27, 6.05, 6.74], [10.08, 8.76, 7.06], [4.83, 2.97, 5.22], [5.31, 8.89, 1.48], [9.55, 0.09, 5.58], [3.06, 9.77, 8.21], [0.12, 3.1, 7.54], [2.32, 1.45, 5.04], [6.58, 4.16, 3.01], [3.44, 5.96, 9.42]], "Ta": [[6.08, 6.23, 3.66], [5.63, 3.85, 1.39], [6.09, 10.66, 6.58], [0.36, 7.31, 7.85], [6.95, 7.85, 8.11], [7.36, 4.1, 9.09], [4.7, 5.0, 6.26], [2.1, 0.48, 8.35], [5.51, 1.06, 9.88], [1.13, 5.06, 3.04]], "Zr": [[10.76, 8.06, 0.1], [8.84, 9.0, 5.43], [3.61, 6.42, 0.67], [3.38, 9.69, 1.12]]}}, "density": {"method": "The volume that VASP's r²SCAN+rVV10 gave after the learned potential's quench.", "known_error": "It was 4% from the measured density (root mean square) in 45 oxide glasses and dense films.", "g_per_cm3": 8.51}, "thermal_conductivity": {"method": "Calculated by the harmonic theory of Allen and Feldman, in r²SCAN+rVV10 without spin, by our plane-wave PAW DFT code. That relaxed the cell's atoms again at its volume, to 0.003 eV/Å, and found its force constants by perturbation theory, at 500 eV and Γ. They were interpolated to 4×4×4 wavevectors, with the long-ranged forces of the Born charges. A mode's diffusivity sums its couplings to the others by the heat flux, and we gave that sum's delta function a Gaussian's standard deviation of 1.1 meV, which is four spacings of the lower half of the modes. The modes have Bose–Einstein statistics, and the structure is frozen at every temperature. Anharmonicity, the long free paths of sound waves, any electrons' heat and a film's interfaces are left out.", "known_error": "It usually reads low, and it failed its check on films. For about 55 bulk oxide glasses at room temperature, it gave a median 0.8 of the measured value, and 0.65 to 1.1 for eight in ten. About a quarter of those were measured as diffusivities, which we multiplied by our own heat capacities. For 19 oxide and nitride films the median was 0.8 too, but that range was 0.5 to 1.6, and it predicted the changes between one laboratory's films no better than assuming none. In–Zn and In–Ga–Zn oxides read 0.45 to 0.75, and no oxide of Hf or Zr could be checked. Other temperatures are nearly unchecked, and the cold values can be much lower still, as Si₃N₄'s was at 100 K.", "at_300_k_w_per_m_k": 0.785, "along_x_y_and_z_at_300_k_w_per_m_k": [0.767, 0.776, 0.812], "by_temperature_w_per_m_k": {"100 K": 0.377, "150 K": 0.525, "200 K": 0.638, "250 K": 0.723, "300 K": 0.785, "400 K": 0.865, "500 K": 0.911, "600 K": 0.938}}, "dielectric_response": {"method": "Perturbation theory in r²SCAN+rVV10 by our DFT code, on a shifted 2×2×2 mesh, with the ions' part from the harmonic modes at Γ. One soft mode can dominate that part in a cell.", "known_error": "These weren't themselves checked against measurements. In 356 oxide cells both constants were a median 2% above those of a method in VASP, whose static constant erred by about 25% against measured oxides. That one was 1.6 to 1.8 times too high for five of nine films with much La or Zr, and only 0.4 to 0.6 of the four highest measured constants, those of Nb₂O₅, SrTa₂O₆, LaLuO₃ and a bismuth borate.", "electronic_dielectric_constant": 4.46, "static_dielectric_constant": 20.3, "mean_born_charges_e": {"Hf": 5.15, "O": -2.51, "Ta": 5.97, "Zr": 5.19}}, "run_times": ["r²SCAN+rVV10 relaxation, perturbation theory with a field and Allen–Feldman sums in our DFT code (101 atoms): 689 s on 16 vCPUs (AMD EPYC)."]}